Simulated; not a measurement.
{"formula": "CoGe2", "space_group": "Cmce", "property": "lattice thermal conductivity", "of": {"temperature_K": 300}, "method": {"name": "the phonons' Boltzmann equation with three-phonon, four-phonon and isotope scattering but none by electrons, and wave-like tunnelling between branches, on forces from r²SCAN", "program": "The DFT code, phono3py 4.13 and FourPhonon 1.3, with our own scripts for the force constants", "known_error": "In our test on six metals, against the lattice's part in published calculations that have the electrons' scattering, three came within 15% and three were about 2 to 4 times too high, and four carbides and nitrides that we checked for their high values were 4 to 9 times too high."}, "notes": ["The conductivity is a mean over directions, for the perfect lattice as it is at 0 K, whether or not that survives to this temperature.", "The force constants were fitted to the forces in 118 randomly displaced supercells, without the long-range forces of Born charges, which need a gap.", "In r²SCAN the crystal has no gap, or one of under 0.1 eV. Heat that electrons carry, which is most of a good metal's, is left out, and so is their scattering of phonons. In our test, InAs, InSb and black phosphorus, whose calculated gaps are under 0.1 eV, came within 13% of their measured conductivities. Cu, TiC and θ-TaN came within 15% of the lattice's part in published calculations that have that scattering, but W was 4 times as high. Al was about 2 to 3.5 times as high as published even without it. TiN, HfN, TaC and NbC, which were checked for their high values, were 4 to 9 times as high as published lattice parts.", "The strongest bonds set the cubic forces' share, which says little of a loosely held atom.", "The carriers' medians are weighted by the heat that each mode carries, and that of the free path needn't be the product of the other two. These medians follow whichever modes still carry the heat, so more scattering can raise them.", "Branches are counted from the lowest at each wavevector.", "The phonons' mesh has 810 wavevectors, and a listed mode's share of the heat is that of all its equivalent wavevectors together. The modes nearest Γ also stand for the longer waves that the mesh misses, so their shares, and those of the lowest frequencies, depend on the mesh.", "Tunnelling between branches is in the conductivity, and is left out of the shares of the heat and of the medians. Tunnelling isn't calculated again for any figure in grains, with one isotope or without four-phonon scattering.", "The grains' walls are taken to scatter every phonon.", "The heat capacity and the diffusivity too are the vibrations' alone.", "The supercells' electrons are smeared by 0.2 eV, which weakens any anomaly that comes from the Fermi surface.", "Wavevectors q are in the reciprocal axes of the conventional cell.", "The remaining notes are on the crystal's structure and ground state.", "r²SCAN puts the magnetic metals Cr, Fe and Co too low in energy beside many of their compounds, so one that has been made can seem unstable, most of all where that element is among its competing phases."], "values": {"conductivity_W_per_m_K": 6.2, "conductivity_by_axis_W_per_m_K": {"a": 4.8, "b": 6.8, "c": 6.9}, "isotopically_pure_conductivity_W_per_m_K": 6.4, "conductivity_in_100_nm_grains_W_per_m_K": 4.4, "lattice_thermal_diffusivity_mm2_per_s": 2.3, "isochoric_heat_capacity_MJ_per_m3_K": 2.74, "heat_carriers": {"median_free_path_nm": 26, "median_speed_km_per_s": 2.9, "median_lifetime_ps": 7.3, "percent_of_heat_capacity_that_carries_half_the_heat": 1.0}, "frequency_below_which_heat_is_carried_cm-1": {"50%": 73, "90%": 175}, "percent_of_heat_by_frequency_cm-1": {"0 to 40": 27, "40 to 60": 15, "60 to 80": 13, "80 to 100": 13, "100 to 120": 8, "120 to 140": 6, "140 to 160": 4, "160 to 180": 5, "180 to 200": 4, "over 200": 4}, "percent_of_heat_by_branch": {"1": 18, "2": 24, "3": 28, "4": 3, "5": 2, "6": 1, "7 to 36": 24}, "modes_that_carry_the_most_heat": [{"branch": 3, "at": "q = (1/5, 0, 0)", "equivalent_wavevectors": 2, "frequency_cm-1": 33, "speed_km_per_s": 5.3, "lifetime_ps": 63, "percent_of_heat": 3.2}, {"branch": 3, "at": "q = (0, 1/9, 0)", "equivalent_wavevectors": 2, "frequency_cm-1": 37, "speed_km_per_s": 5.6, "lifetime_ps": 50, "percent_of_heat": 3.0}, {"branch": 3, "at": "q = (0, 0, 1/9)", "equivalent_wavevectors": 2, "frequency_cm-1": 37, "speed_km_per_s": 5.5, "lifetime_ps": 46, "percent_of_heat": 2.8}, {"branch": 3, "at": "q = (0, 1/9, 1/9)", "equivalent_wavevectors": 4, "frequency_cm-1": 52, "speed_km_per_s": 5.5, "lifetime_ps": 20, "percent_of_heat": 2.0}, {"branch": 3, "at": "q = (1/5, 1/9, 1/9)", "equivalent_wavevectors": 8, "frequency_cm-1": 61, "speed_km_per_s": 5.3, "lifetime_ps": 10, "percent_of_heat": 1.7}, {"branch": 2, "at": "q = (1/5, 1/9, 0)", "equivalent_wavevectors": 4, "frequency_cm-1": 28, "speed_km_per_s": 3.0, "lifetime_ps": 56, "percent_of_heat": 1.7}, {"branch": 1, "at": "q = (1/5, 1/9, 1/9)", "equivalent_wavevectors": 8, "frequency_cm-1": 34, "speed_km_per_s": 2.9, "lifetime_ps": 32, "percent_of_heat": 1.6}, {"branch": 2, "at": "q = (0, 1/9, 1/9)", "equivalent_wavevectors": 4, "frequency_cm-1": 29, "speed_km_per_s": 3.1, "lifetime_ps": 49, "percent_of_heat": 1.6}], "heat_capacity_weighted_anharmonic_linewidth_percent_of_frequency": 1.5, "cubic_forces_at_classical_thermal_displacements_percent_of_harmonic": 18, "four_phonon_percent_of_heat_carrying_phonons_scattering": 5, "tunnelling_percent_of_conductivity": 5}, "structure": {"cell": {"a": 10.793, "b": 5.6, "c": 5.607}, "sites": [["Co", "8d", 0.117, 0, 0], ["Ge", "8e", 0.25, 0.2481, 0.25], ["Ge", "8f", 0, 0.1585, 0.3415]], "relaxed_in": "r²SCAN", "starting_structure": "a calculated one from the Materials Project"}, "ground_state": {"method": "r²SCAN", "program": "dft", "energy_above_hull_meV_per_atom": 60, "magnetic_order": "none"}, "notes_on_the_results": {"notes": ["The conductivity would be 5% higher without four-phonon scattering, and 1% lower in the relaxation-time approximation.", "Our own correction for the longest sound waves, which phono3py's mesh samples poorly, gives 12% of the conductivity.", "A separate calculation of its harmonic spectrum, by frozen waves, found no imaginary mode at its own wavevectors."]}, "run_times": {"this_property": ["Drawing of randomly displaced supercells: 1 s on 4 vCPUs (Intel Xeon).", "r²SCAN single point, 122 runs: from 19 s (36 atoms, 36 k-points) to 1.9 min (60 atoms, 30 k-points) on 16 vCPUs, summing to 84 min.", "phono3py and FourPhonon, phonon Boltzmann transport with three-phonon scattering and randomly sampled four-phonon processes, after a fit of force constants to given forces (12 atoms, 810 three-phonon q-points): 3.4 min on 16 vCPUs (AMD EPYC).", "Together these used 23 vCPU-hours."]}}